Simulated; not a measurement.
{"formula": "KNdSiS4", "space_group": "P2_1", "property": "lattice thermal conductivity", "of": {"temperature_K": 600}, "method": {"name": "the phonons' Boltzmann equation with three-phonon, four-phonon and isotope scattering, and wave-like tunnelling between branches, on forces from r²SCAN+rVV10", "program": "Our DFT code, phono3py 4.13 and FourPhonon 1.3, with our own scripts for the force constants", "known_error": "In our test of r²SCAN near 300 K on 7 crystals with such strongly damped phonons, it was typically a factor of 1.4 from the measured value, and mostly too low."}, "notes": ["The crystal is taken as perfectly ordered, and any mixing of its elements on one kind of site, as in a solid solution, would usually lower the conductivity, and greatly if their masses differ widely.", "The conductivity is a mean over directions, for the perfect lattice as it is at 0 K, whether or not that survives to this temperature.", "The force constants were fitted to the forces in 142 randomly displaced supercells, with Born charges found by perturbation theory in our DFT code with r²SCAN.", "The strongest bonds set the cubic forces' share, which says little of a loosely held atom.", "The carriers' medians are weighted by the heat that each mode carries, and that of the free path needn't be the product of the other two. These medians follow whichever modes still carry the heat, so more scattering can raise them.", "Branches are counted from the lowest at each wavevector.", "The phonons' mesh has 567 wavevectors, and a listed mode's share of the heat is that of all its equivalent wavevectors together. The modes nearest Γ also stand for the longer waves that the mesh misses, so their shares, and those of the lowest frequencies, depend on the mesh.", "Tunnelling between branches is in the conductivity, and is left out of the shares of the heat and of the medians.", "The 4f levels of Nd, which scatter phonons and hold heat in a real crystal, are left out.", "An element's sites are numbered in the order in which the structure lists them.", "Wavevectors q are in the reciprocal axes of the conventional cell.", "Our tests of these vibrations against measurement had no crystal with a partly filled 4f shell in the core.", "The remaining notes are on the crystal's structure and ground state.", "Nd is calculated as trivalent, with its 4f electrons held in the core, so their moment and levels are left out. Its PAW file is pslibrary's, regenerated with an added f projector that was set by agreement with VASP.", "The gap in r²SCAN+rVV10 is usually too narrow, but the 4f levels that are left out, above all Pr's and Tb's, can really lie inside a wide gap, and make the real one narrower still."], "caution": "Some of these results are doubtful; see the notes after them.", "values": {"conductivity_W_per_m_K": 0.59, "conductivity_by_axis_W_per_m_K": {"a": 0.68, "b": 0.71, "c": 0.45}, "principal_conductivities_W_per_m_K": [0.4, 0.68, 0.71], "isotopically_pure_conductivity_W_per_m_K": 0.6, "conductivity_in_100_nm_grains_W_per_m_K": 0.54, "conductivity_by_axis_within_one_100_nm_grain_W_per_m_K": {"a": 0.61, "b": 0.65, "c": 0.39}, "frequency_below_which_heat_is_carried_in_100_nm_grains_cm-1": {"50%": 36, "90%": 197}, "percent_of_heat_by_the_lowest_three_branches_in_100_nm_grains": 77, "lattice_thermal_diffusivity_mm2_per_s": 0.37, "isochoric_heat_capacity_MJ_per_m3_K": 1.6, "heat_carriers": {"median_free_path_nm": 7.2, "median_speed_km_per_s": 2.1, "median_lifetime_ps": 3.3, "percent_of_heat_capacity_that_carries_half_the_heat": 0.66}, "frequency_below_which_heat_is_carried_cm-1": {"50%": 32, "90%": 180}, "percent_of_heat_by_frequency_cm-1": {"0 to 50": 73, "50 to 100": 12, "100 to 150": 3, "150 to 200": 4, "200 to 250": 2, "250 to 300": 2, "over 300": 5}, "percent_of_heat_by_branch": {"1": 28, "2": 26, "3": 25, "4": 2, "5": 0, "6": 1, "7 to 42": 17}, "modes_that_carry_the_most_heat": [{"branch": 3, "at": "q = (1/9, 0, 0)", "equivalent_wavevectors": 2, "frequency_cm-1": 25, "speed_km_per_s": 4.4, "lifetime_ps": 14, "percent_of_heat": 4.8}, {"branch": 3, "at": "q = (0, 1/9, 0)", "equivalent_wavevectors": 2, "frequency_cm-1": 24, "speed_km_per_s": 4.0, "lifetime_ps": 11, "percent_of_heat": 3.2}, {"branch": 3, "at": "q = (0, 1/9, 1/7)", "equivalent_wavevectors": 4, "frequency_cm-1": 28, "speed_km_per_s": 3.3, "lifetime_ps": 5.6, "percent_of_heat": 1.9}, {"branch": 2, "at": "q = (1/9, 1/9, 0)", "equivalent_wavevectors": 4, "frequency_cm-1": 21, "speed_km_per_s": 2.6, "lifetime_ps": 8.7, "percent_of_heat": 1.9}, {"branch": 1, "at": "q = (1/9, 1/9, 0)", "equivalent_wavevectors": 4, "frequency_cm-1": 17, "speed_km_per_s": 2.2, "lifetime_ps": 12, "percent_of_heat": 1.9}, {"branch": 3, "at": "q = (0, 0, 1/7)", "equivalent_wavevectors": 2, "frequency_cm-1": 21, "speed_km_per_s": 3.4, "lifetime_ps": 8.6, "percent_of_heat": 1.8}, {"branch": 2, "at": "q = (1/9, 0, 0)", "equivalent_wavevectors": 2, "frequency_cm-1": 14, "speed_km_per_s": 2.8, "lifetime_ps": 13, "percent_of_heat": 1.8}, {"branch": 3, "at": "q = (1/9, 1/9, 0)", "equivalent_wavevectors": 4, "frequency_cm-1": 32, "speed_km_per_s": 3.8, "lifetime_ps": 4.0, "percent_of_heat": 1.7}], "heat_capacity_weighted_anharmonic_linewidth_percent_of_frequency": 6.7, "cubic_forces_at_classical_thermal_displacements_percent_of_harmonic": 25, "four_phonon_percent_of_heat_carrying_phonons_scattering": 15, "tunnelling_percent_of_conductivity": 29}, "structure": {"cell": {"a": 6.491, "b": 6.612, "c": 8.554, "beta": 107.76}, "sites": [["K", "2a", 0.2244, 0, 0.433], ["Nd", "2a", 0.2708, 0.0147, 0.9488], ["Si", "2a", 0.2849, 0.487, 0.1857], ["S", "2a", 0.0904, 0.4865, 0.3411], ["S", "2a", 0.0971, 0.4497, 0.9353], ["S", "2a", 0.4817, 0.7502, 0.2187], ["S", "2a", 0.4829, 0.75, 0.7674]], "relaxed_in": "r²SCAN+rVV10", "starting_structure": "a calculated one from the Open Quantum Materials Database"}, "ground_state": {"method": "r²SCAN+rVV10", "program": "our DFT code", "energy_above_hull_meV_per_atom": 0, "magnetic_order_without_4f_moments": "none"}, "notes_on_the_results": {"notes": ["The direction of the lowest principal value lies 7° from the normal to a and b.", "The conductivity would be 14% higher without four-phonon scattering, and unchanged in the relaxation-time approximation.", "Our own correction for the longest sound waves, which phono3py's mesh samples poorly, gives 11% of the conductivity.", "The grains' walls are taken to scatter every phonon. The conductivity in grains includes 0.17 W/(m K) of tunnelling, which was calculated again with the walls' scattering added to the modes' widths. The values by axis within one grain include tunnelling.", "Tunnelling isn't calculated again for the mean values without four-phonon scattering and with one isotope of each element, but is held at 0.17 W/(m K).", "By the fitted force constants, the lowest optical mode at Γ is 75 cm⁻¹, with 61% of its kinetic energy on K, 27% on Nd and 11% on S; and the lowest mode of the waves that double the cell, at q = (0, 0, 1/2), is 27 cm⁻¹, moving the atoms mostly along b, with 51% of its kinetic energy on Nd and 37% on S (10% on S2). Under 40 cm⁻¹ the fit can be off by tens of cm⁻¹, and can hide a weak instability. A mode can be low because its atoms are heavy, so these shares needn't show which atom is held most loosely.", "At 600 K its phonons are strongly damped. Heat then also shifts their frequencies, which is left out, and can change the value by a third or more.", "A separate calculation of its harmonic spectrum, by frozen waves, found no imaginary mode at its own wavevectors."]}, "run_times": {"this_property": ["Drawing of randomly displaced supercells: 3 s on 4 vCPUs (AMD EPYC).", "Our DFT code, r²SCAN+rVV10 single point, 146 runs: from 8 s (42 atoms, 6 k-points) to 29 s (70 atoms, 12 k-points) on 16 vCPUs (AMD EPYC), summing to 35 min.", "Our DFT code, r²SCAN DFPT permittivity and Born charges with their ground state (14 atoms, 24 k-points, 32-point k-mesh for the field's response in a reduced basis, 6×6×6 k-mesh for the sum of the electric susceptibility): 86 s on 16 vCPUs (AMD EPYC).", "phono3py and FourPhonon, phonon Boltzmann transport with three-phonon scattering and randomly sampled four-phonon processes, after a fit of force constants to given forces (14 atoms, 567 three-phonon q-points): 12 min on 16 vCPUs (AMD EPYC).", "Together these used 13 vCPU-hours."]}}